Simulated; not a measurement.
{"formula": "SrYF5", "space_group": "C2/c", "property": "point defect", "of": {"defect": "Mg on Y's site"}, "method": {"name": "HSE06 supercell at one k-point, with the atoms held where r²SCAN left them after a search in PBEsol, and corrected for its size", "program": "VASP 6.6.1, with our DFT code for the band gap and the permittivities, and pydefect 0.10.1 for the correction"}, "notes": ["Charges from +3 to −1 were calculated, in a supercell of 56 atoms whose images lie 9.8 Å apart. There, at one mean-value k-point, away from Γ, VASP relaxed 19 defect structures with PBEsol, and then, with r²SCAN, the best at each charge that the defect held. A relaxation stops, often at its first step in the second functional, once it is predicted to gain under 4 meV more in the first or 8 meV in the second, and that gain is counted. One that runs out of steps may have up to 50 meV left. The size correction (after Kumagai and Oba) uses a static permittivity of 8 to 32 by axis.", "The remaining notes are on the crystal's structure and ground state.", "The gap of a halide in r²SCAN is typically 25 to 35% too narrow, by our tests."], "caution": "Some of these results are doubtful; see the notes after them.", "structure": {"cell": {"a": 4.289, "b": 15.66, "c": 5.673, "beta": 93.2}, "sites": [["Sr", "4e", 0, 0.1766, 0.25], ["Y", "4e", 0, 0.4239, 0.25], ["F", "4e", 0, 0.8757, 0.25], ["F", "8f", 0.0081, 0.3106, 0.0007], ["F", "8f", 0.2354, 0.4617, 0.6028]], "relaxed_in": "r²SCAN", "starting_structure": "a calculated one, made by putting other elements into a structure from the Materials Project or the Crystallography Open Database and relaxing it with the learned potential PET-OMat"}, "values": {"stable_charges": null, "transition_levels": null}, "ground_state": {"method": "r²SCAN", "program": "our DFT code", "energy_above_hull_meV_per_atom": 16, "magnetic_order": "none"}, "notes_on_the_results": {"notes": ["VASP then ran HSE06 on four of the defect's structures and on the perfect cell, with the atoms held. Those are the states that were stable in r²SCAN or might become so, and the hybrid hasn't tested any other charge. The valence-band top is the perfect cell's highest level, moved by r²SCAN's step from its k-point to the true top, and the gap of 9.5 eV is HSE06's by our DFT code.", "Its levels in HSE06 aren't settled, since not every run finished soundly.", "Counting from the valence-band top, the study from r²SCAN's energies, in the same gap, has (+2/+1) at 0.73 eV; (+1/0) at 1.01 eV; (0/−1) at 1.76 eV. Not all of that study's levels are settled.", "These further numbers aren't settled. By HSE06's own states, at +2, 0 and −1, (+2/0) lies 0.26 eV above the valence-band top, and (0/−1) lies 1.65 eV above the valence-band top."], "on_the_method": {"known_error": "Only two deep acceptors' levels were checked, which were 0.06 and 0.13 eV deeper than measured."}}, "run_times": {"this_property": ["Our DFT code, r²SCAN single point (14 atoms, 48 k-points): 7 s on 4 vCPUs (AMD EPYC).", "Our DFT code, HSE06 single point with band energies (14 atoms, 36 k-points, bands at 3 k-points): 39 s on 16 vCPUs (AMD EPYC).", "Our DFT code, r²SCAN single point with band energies (14 atoms, 108 k-points, bands at 4 k-points): 11 s on 4 vCPUs (AMD EPYC).", "Our DFT code, r²SCAN DFPT Γ-point phonons, permittivity and Born charges with their ground state (14 atoms, 48 k-points, further k-points of its own for the field's response): 29 s on 16 vCPUs (AMD EPYC).", "pydefect, finite-size charge corrections, 22 runs: 2 to 3 s each on 4 vCPUs, summing to 47 s.", "Its runs, timed or not, include those on the perfect crystal, and the semilocal search for the defect's structures."]}}